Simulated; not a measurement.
{"formula": "BaZnPF", "space_group": "P4/nmm", "property": "point defect", "of": {"defect": "P vacancy"}, "method": {"name": "HSE06 supercell at one k-point, with the atoms held where r²SCAN left them after a search in PBEsol, and corrected for its size", "program": "VASP 6.6.1, with our DFT code for the band gap and the permittivities, and pydefect 0.10.1 for the correction", "known_error": "Seven anion vacancies' levels were 0.5 eV from measured ones on average."}, "notes": ["Charges from +3 to +1 were calculated, in a supercell of 64 atoms whose images lie 11.7 Å apart. There, at one mean-value k-point, away from Γ, VASP relaxed seven defect structures with PBEsol, and then, with r²SCAN, the best at each charge that the defect held. A relaxation stops, often at its first step in the second functional, once it is predicted to gain under 4 meV more in the first or 8 meV in the second, and that gain is counted. One that runs out of steps may have up to 50 meV left. The size correction (after Kumagai and Oba) uses a static permittivity of 12.8 to 17.4 by axis.", "A shallow level's depth isn't the hybrid's own, since the model takes its mass and permittivity from the study in r²SCAN."], "caution": "Some of these results are doubtful; see the notes after them.", "structure": {"origin_choice": 2, "cell": {"a": 4.141, "c": 9.497}, "sites": [["Ba", "2c", 0.25, 0.25, 0.3312], ["Zn", "2a", 0.75, 0.25, 0], ["P", "2c", 0.25, 0.25, 0.8531], ["F", "2b", 0.75, 0.25, 0.5]], "relaxed_in": "r²SCAN", "starting_structure": "a measured one from the Crystallography Open Database"}, "values": {"host_band_gap_eV": 1.23, "stable_charges": [2, 1, 0], "further_charges_may_be_stable": true, "transition_levels": [{"charges": "+2/+1", "above_valence_band_eV": 0.09, "below_conduction_band_eV": 1.13}, {"charges": "+1/0", "above_valence_band_eV": 1.21, "below_conduction_band_eV": 0.01, "kind": "shallow donor"}]}, "ground_state": {"method": "r²SCAN", "program": "our DFT code", "energy_above_hull_meV_per_atom": 0, "magnetic_order": "none"}, "notes_on_the_results": {"notes": ["VASP then ran HSE06 on three of the defect's structures and on the perfect cell, with the atoms held. Those are the states that were stable in r²SCAN or might become so, and the hybrid hasn't tested any other charge. The valence-band top is the perfect cell's highest level, moved by r²SCAN's step from its k-point to the true top, and the gap of 1.2 eV is HSE06's by our DFT code.", "As the Fermi level rises through the gap, the defect's charge goes from +2 to +1, then 0. (+2/+1) lies 0.09 eV above the valence-band top and 1.13 eV below the conduction-band bottom. (+1/0) is shallow: no supercell had that charge, and a hydrogen-like model with a calculated band mass of 0.26 free-electron masses binds it by roughly 0.014 eV. No negative state was found to be stable in the gap.", "Counting from the valence-band top, the study from r²SCAN's energies, in the same gap, has (+1/0) shallow, about 0.014 eV from the conduction-band bottom by a hydrogen-like model.", "At a charge of +2, with one unpaired electron and 62% of the atoms' spin on four Zn and four P, its 4 nearest Zn (at first 2.50 Å away) move about 0.2 Å outwards. At a charge of +1, its 4 nearest Zn (at first 2.50 Å away) move about 0.05 Å inwards.", "No run was made at a charge of 0, so a deeper state there isn't ruled out. No run was made at a negative charge, since the search stops where PBEsol shows no level of the defect's own for more electrons, so such a state isn't ruled out. That near the valence-band top, and at so high a charge, (+2/+1) may not lie in the gap at all, given the error of the correction for the cell's size.", "The remaining notes are on the crystal's structure and ground state.", "At its size, the gap in r²SCAN is typically 20 to 40% too narrow, by our tests, and can be under half the real one."]}, "run_times": {"this_property": ["Our DFT code, r²SCAN single point (8 atoms, 64 k-points): 8 s on 4 vCPUs (AMD EPYC).", "Our DFT code, HSE06 single point (8 atoms, 147 k-points): 25 s on 16 vCPUs (Intel Xeon).", "Our DFT code, r²SCAN single point with band energies (8 atoms, 147 k-points, bands at 4 k-points): 6 s on 4 vCPUs (Intel Xeon).", "Our DFT code, r²SCAN DFPT Γ-point phonons, permittivity and Born charges with their ground state (8 atoms, 256 k-points, further k-points of its own for the field's response): 48 s on 16 vCPUs (AMD EPYC).", "pydefect, finite-size charge corrections, 13 runs: 2 to 4 s each on 4 vCPUs, summing to 31 s.", "Its runs, timed or not, include those on the perfect crystal, and the semilocal search for the defect's structures."]}}